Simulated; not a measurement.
{"formula": "S8O", "space_group": "Pca2_1", "property": "refractive index and optical absorption", "method": {"name": "r²SCAN+rVV10 by independent particles, moved to HSE06's gap, without excitons, local fields, phonons or spin–orbit coupling", "program": "dft", "known_error": "In our tests on three crystals of molecules or rare-gas atoms the refractive index was 6 to 9% too high, partly because their relaxed cells are denser than the measured ones."}, "notes": ["Local fields, which are strong in a molecule or a molecular ion, would lower the index most along its bonds, and can halve the birefringence.", "The onsets rest on HSE06's gap, which is too narrow in such crystals, and leave out excitons, which lower a real edge and so take back much of that error, or reverse it. In our two tests, that gap lay 0.3 and 0.4 eV above the measured edge of absorption.", "Coordinates of k are in the reciprocal axes of the conventional cell.", "The remaining notes are on the crystal's structure and ground state.", "In a crystal of molecules, the gap in r²SCAN+rVV10 was typically 35 to 45% narrower than by G₀W₀ in our tests."], "structure": {"cell": {"a": 13.177, "b": 8.01, "c": 7.91}, "sites": [["S", "4a", 0.0214, 0.0275, 0], ["S", "4a", 0.0311, 0.5342, 0.4914], ["S", "4a", 0.0915, 0.1406, 0.5696], ["S", "4a", 0.093, 0.3235, 0.3882], ["S", "4a", 0.121, 0.4524, 0.9201], ["S", "4a", 0.1457, 0.986, 0.1382], ["S", "4a", 0.2043, 0.5668, 0.0969], ["S", "4a", 0.2353, 0.8135, 0.9755], ["O", "4a", 0.1809, 0.8092, 0.8117]], "relaxed_in": "r²SCAN+rVV10", "starting_structure": "a measured one from the Crystallography Open Database"}, "values": {"refractive_index_at_long_wavelengths": 2.3, "electronic_permittivity": 5.27, "refractive_index_at_589_nm": 2.43, "refractive_index_at_589_nm_by_polarisation": {"along a": 2.53, "along b": 2.58, "along c": 2.18}, "birefringence_at_long_wavelengths": 0.314, "birefringence_at_589_nm": 0.399, "abbe_number": 12, "onset_of_direct_absorption_at_1_per_μm_eV": 3.3, "onset_above_band_gap_eV": 0.1, "onset_of_direct_absorption_at_10_per_μm_eV": 3.5, "direct_absorption_at_589_nm_per_μm": 0, "efficiency_of_an_ideal_solar_cell_0.5_μm_thick_by_direct_absorption_percent": 2.1}, "ground_state": {"method": "r²SCAN+rVV10", "program": "dft", "energy_above_hull_meV_per_atom": 48, "magnetic_order": "none"}, "notes_on_the_results": {"notes": ["Every transition is moved up by 0.75 eV, which makes the least direct gap 3.29 eV, as in HSE06. The band gap in HSE06 is 3.19 eV, and without phonons nothing is absorbed between the two.", "The transition across r²SCAN+rVV10's least direct gap, at a point near k = (0.17, 0, 0), is weak: its Kane energy 2|p|²/m is 0.24 eV, as a mean over polarisations (0.68 along a, 0.00 along b and 0.03 along c). The first transition at that point whose mean Kane energy is 1 eV or more lies 0.92 eV higher.", "Some polarisation reaches 1 per μm at 3.29 eV, and at 3.43 eV all of them do, a spread of 0.14 eV. By axis, it is first reached at 3.29 eV along a, 3.35 eV along b and 3.43 eV along c.", "Up to 10 eV, the mean ε₂, smoothed by 0.1 eV, has peaks of 6.9 at 4.4 eV and 6.7 at 5.9 eV.", "Sunlight (AM1.5G) offers 1.1 mA/cm² above the band gap of 3.19 eV, of which a film 500 nm thick on a mirror, with no reflection at its front, absorbs 0.8 by direct transitions. With only the radiative loss of a perfect absorber with that gap, a film's efficiency would be 2.1%."]}, "run_times": {"this_property": ["HSE06 single point with band energies (36 atoms, 8 k-points, bands at 7 k-points): 55 s on 32 vCPUs (Intel Xeon).", "r²SCAN+rVV10 single point with independent-particle optics (36 atoms, 24 k-points, 262 bands, k·p interpolation between the k-points): 71 s on 16 vCPUs (Intel Xeon).", "r²SCAN+rVV10 single point with independent-particle optics (36 atoms, 24 k-points, 1 k-point for the optics, 69 empty bands): 52 s on 16 vCPUs (Intel Xeon).", "Together these used 62 vCPU-minutes."]}}